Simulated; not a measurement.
{"formula": "Tm2Au2In", "space_group": "P4/mbm", "property": "Bader charges", "method": {"name": "r²SCAN, with Bader's analysis of the density", "program": "our DFT code", "known_error": "In our tests on ten compounds of lanthanides with 4f in the core, our DFT code's charge on the lanthanide was 0.03 to 0.08 e higher than VASP's, and no other element's differed by more."}, "notes": ["A Bader charge is not an oxidation state: in a salt it's usually smaller, and in an alloy it also counts how the atoms share the space.", "Our own script averages the atoms' charges, and gives any maximum of the density on a bond between two like atoms of a non-metal or metalloid to those atoms.", "Electrons between the atoms, as in an electride, count as an atom's unless the density has a maximum there.", "The values leave out spin–orbit coupling.", "The remaining notes are on the crystal's structure and ground state.", "Tm is calculated as trivalent, with its 4f electrons held in the core, so their moment and levels are left out. Its PAW file is pslibrary's, regenerated with an added f projector that was set by agreement with VASP.", "The ground state's values with spin–orbit coupling are our DFT code's without it, plus the changes that VASP finds in r²SCAN, since our DFT code can't add it with our PAW files that hold 4f electrons in the core."], "values": {"mean_charges_e": {"Tm": 1.69, "Au": -1.55, "In": -0.28}, "mean_basin_volumes_Å3": {"Tm": 15.4, "Au": 27.1, "In": 26.8}}, "structure": {"cell": {"a": 7.839, "c": 3.638}, "sites": [["Tm", "4g", 0.1678, 0.6678, 0], ["Au", "4h", 0.3704, 0.8704, 0.5], ["In", "2b", 0, 0, 0.5]], "relaxed_in": "r²SCAN", "starting_structure": "a calculated one from the Materials Project"}, "ground_state": {"method": "r²SCAN", "program": "our DFT code", "energy_above_hull_meV_per_atom": 0, "magnetic_order_without_4f_moments": "none"}, "run_times": {"this_property": ["Our DFT code, r²SCAN single point with Bader charges (10 atoms, 400 k-points): 36 s on 4 vCPUs (AMD EPYC)."]}}